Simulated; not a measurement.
{"formula": "Na4Pd3IrO8", "space_group": "C2/m", "property": "magnetic ground state among collinear orders", "method": {"name": "r²SCAN", "program": "The DFT code, and the DFT code for spin–orbit coupling, in r²SCAN's locally collinear form", "known_error": "On oxides and halides that come out as metals without a U in our tests, it told rightly whether a magnet has a net moment or is an antiferromagnet in 25 of 44, and gave moments to 32 of 38 that have no magnetic order. Its competing phases and elements may have used any of our builds. Put on one zero, their energies agreed within 0.13 meV per atom in nine of ten, but about one magnetic run in fifty ended in another state."}, "notes": ["The moments are spins alone, and a site's is that within a sphere whose radius is about 0.4 of its atom's shortest bond. That holds only a third to three quarters of a 4d or 5d ion's spin.", "A label such as O2 counts that element's sites, in the structure's order.", "The values with spin–orbit coupling rest on a further run, with no atom moved and the spins started along c. All the others leave it out.", "The ground state's two gaps alone don't show whether spin–orbit coupling has inverted the bands.", "Without a U, r²SCAN can turn an insulating oxide or halide with moments into a metal.", "The magnetic orders were compared without spin–orbit coupling, which is strong on Ir, and can change which is lowest.", "r²SCAN can give a metal moments that are too large, or that the real one lacks, and can choose the wrong order."], "caution": "Some of these results are doubtful; see the notes after them.", "values": {"magnetic_order": "ferromagnetic", "kind_of_order_is_decided_in_this_method": false, "net_moment_μB_per_formula_unit": 1.0, "magnetisation_T": 0.061, "site_moments_μB": {"Ir": 0.44, "O2": 0.06, "O3": 0.04}, "spin_polarisation_at_fermi_level_percent": -100, "whole_band_gap_of_the_insulating_spin_eV": 0.81, "with_spin_orbit": {"sizes_of_spin_moments_μB": {"Ir": 0.18}, "net_spin_moment_μB_per_formula_unit": 0.42}, "without_it_on_the_same_k_points": {"sizes_of_spin_moments_μB": {"Ir": 0.44}, "net_spin_moment_μB_per_formula_unit": 1.0}, "list_of_orders": [{"order": "spins opposed in all of the Ir–Ir pairs at 5.98 Å, none at 6.05 Å and all at 6.58 Å", "energy_meV_per_magnetic_atom": -0.4}, {"order": "parallel spins", "energy_meV_per_magnetic_atom": 0}, {"order": "spins opposed in all of the Ir–Ir pairs at 5.98 Å, all at 6.05 Å and half at 6.58 Å", "energy_meV_per_magnetic_atom": 3.5}, {"order": "spins opposed in none of the Ir–Ir pairs at 5.98 Å, all at 6.05 Å and half at 6.58 Å", "energy_meV_per_magnetic_atom": 3.6}]}, "structure": {"cell": {"a": 11.686, "b": 6.05, "c": 5.98, "beta": 115.54}, "sites": [["Na", "2a", 0, 0, 0], ["Na", "2b", 0, 0.5, 0], ["Na", "4f", 0.25, 0.25, 0.5], ["Pd", "2c", 0, 0, 0.5], ["Pd", "4e", 0.25, 0.25, 0], ["Ir", "2d", 0, 0.5, 0.5], ["O", "4i", 0.1908, 0, 0.7488], ["O", "4i", 0.319, 0, 0.2541], ["O", "8j", 0.0355, 0.2499, 0.3155]], "relaxed_in": "r²SCAN", "starting_structure": "a calculated one from the Alexandria database"}, "ground_state": {"method": "r²SCAN", "program": "The DFT code, and the DFT code for spin–orbit coupling, in r²SCAN's locally collinear form", "energy_above_hull_meV_per_atom": 58}, "notes_on_the_results": {"notes": ["By their coarse meshes of k-points, the list's energies can be several meV off.", "The polarisation is averaged over about 0.1 eV, and is negative since it favours the minority spin.", "The magnetic order is undecided, since the lowest states are too close to rank with confidence. One of them has opposed spins and no net moment, and the values are for another.", "No state is clearly lower than this one, of those found from 13 collinear starts. The list's distances and energies, per Ir, are from rougher runs with fewer k-points, on the structure relaxed from parallel spins. With the full k-points, and relaxed only where that promised a gain, the best other state lies 0.5 meV per Ir lower. That is so slight that parallel spins are shown by convention. The list leaves out further states, from +7.7 up.", "It is a half-metal, with its gap in the majority spin.", "The run with the coupling has a gap of 0.24 eV, and the ground state has none without it, where one under 0.05 eV counts as none. The spins' common axis was held where it started, and another may be lower in energy.", "With spin–orbit coupling, Ir's spin density can point many ways within each atom, and r²SCAN has no unique form for that. The run with it takes the locally collinear form, which follows the spin's direction at each point. The gap and Ir's spin can depend strongly on that choice, and on the code. The projected form, which is the DFT code's default and takes only the spin along one axis, tends to give narrower gaps, and the multicollinear form wider ones. None is known to be the most accurate.", "The integral of the spin density's size, whatever its direction, is 1.11 μB per formula unit with the coupling and 1.16 without it."]}}